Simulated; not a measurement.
{"formula": "CsGaHfCl6", "space_group": "P-31c", "property": "spin–orbit splittings at the band edges", "method": {"name": "r²SCAN with spin–orbit coupling", "program": "dft", "known_error": "In our tests on 11 semiconductors with no atom heavier than tellurium, r²SCAN's split-off energies were typically 5% under the measured ones (in Carrier and Wei, arXiv:cond-mat/0403409), while its gaps are usually too narrow, and its spin splittings have had only one test against measurement (Sakano et al., arXiv:1205.3005)."}, "notes": ["The bands, and so the gap, were made self-consistent with spin–orbit coupling, with no atom moved.", "The crystal has an inversion, which with time reversal keeps every level twofold, so no band's spins are split.", "The remaining notes are on the crystal's structure and ground state.", "The gap of a halide in r²SCAN+rVV10 is typically 25 to 35% too narrow, by our tests."], "values": {"r²SCAN_gap_without_the_coupling_eV": 3.56, "r²SCAN_gap_with_the_coupling_eV": 3.47, "valence_top_at": "H", "conduction_bottom_at": "Γ", "valence_spin_splitting_meV": 0, "valence_spin_splitting_coefficient_α_eV_Å": 0, "conduction_spin_splitting_meV": 0, "conduction_spin_splitting_coefficient_α_eV_Å": 0}, "structure": {"cell": {"a": 7.259, "c": 13.906}, "sites": [["Cs", "2b", 0, 0, 0], ["Ga", "2c", "1/3", "2/3", 0.25], ["Hf", "2d", "2/3", "1/3", 0.25], ["Cl", "12i", 0.0501, 0.3984, 0.6478]], "relaxed_in": "r²SCAN+rVV10", "starting_structure": "a calculated one from the Alexandria database"}, "ground_state": {"method": "r²SCAN+rVV10", "program": "dft", "energy_above_hull_meV_per_atom": 93, "magnetic_order": "none"}, "notes_on_the_results": {"notes": ["Without the coupling, neither edge is a threefold level that lies clear of the other bands, so no split-off energy is given."]}, "run_times": {"this_property": ["r²SCAN single point, 2 runs (18 atoms): 29 s (32 k-points) and 30 s (75 k-points) on 4 vCPUs (Intel Xeon).", "r²SCAN single point with band energies, 2 runs (18 atoms, 32 k-points): 14 s (bands at 29 k-points) and 32 s (bands at 42 k-points) on 16 vCPUs (Intel Xeon).", "r²SCAN+SOC single point with band energies (18 atoms, 32 k-points, with a search for the band edges over many further k-points): 27 s on 16 vCPUs (Intel Xeon).", "Together these used 23 vCPU-minutes."]}}